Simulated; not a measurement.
{"formula": "Ca3Mn2Ge3O12", "space_group": "I4_1/a", "property": "magnetic ground state among collinear orders", "method": {"name": "r²SCAN+U (U = 1.7 eV on Mn)", "program": "dft", "known_error": "On oxides and halides with a U in our tests, it told rightly whether a magnet has a net moment or is an antiferromagnet in 158 of 184, missed measured ordered moments by 0.3 μB on average, and gave an order to 10 of 11 that really have none. Its competing phases and elements may have used any of our builds. Put on one zero, their energies agreed within 0.13 meV per atom in nine of ten, but about one magnetic run in fifty ended in another state."}, "notes": ["The moments are spins alone, and a site's is that within a sphere whose radius is about 0.4 of its atom's shortest bond.", "A label such as Mn1 counts that element's sites, in the structure's order.", "In our tests on oxides, the gap in r²SCAN with a U missed measured ones by 0.5 eV on average, and was about as often too wide as too narrow."], "caution": "Some of these results are doubtful; see the notes after them.", "structure": {"origin_choice": 2, "cell": {"a": 12.323, "c": 12.368}, "sites": [["Ca", "8e", 0, 0.25, 0.3722], ["Ca", "16f", 0.1251, 0.0027, 0.7503], ["Mn", "8c", 0, 0, 0], ["Mn", "8d", 0, 0, 0.5], ["Ge", "4a", 0, 0.25, 0.125], ["Ge", "4b", 0, 0.25, 0.625], ["Ge", "16f", 0.1251, 0.4962, 0.7583], ["O", "16f", 0.0321, 0.4459, 0.8564], ["O", "16f", 0.0357, 0.0501, 0.3377], ["O", "16f", 0.0482, 0.1492, 0.0358], ["O", "16f", 0.0521, 0.3467, 0.5326], ["O", "16f", 0.1438, 0.0373, 0.5455], ["O", "16f", 0.1623, 0.4696, 0.0599]], "relaxed_in": "r²SCAN+U (U = 1.7 eV on Mn)", "starting_structure": "a measured one from the Crystallography Open Database"}, "values": {"magnetic_order": "antiferromagnetic", "kind_of_order_is_decided_in_this_method": true, "net_moment_μB_per_formula_unit": 0.0, "site_moments_μB": {"Mn1": [3.38, -3.38], "Mn2": [3.36, -3.36], "O2": [0.04, -0.04], "O6": [0.04, -0.04]}, "list_of_orders": [{"order": "the ground state's order (spins opposed in all of the Mn1–Mn1 pairs at 5.34 Å, none of the Mn1–Mn2 pairs at 5.34 Å and all of the Mn2–Mn2 pairs at 5.34 Å)", "energy_meV_per_magnetic_atom": -2.0}, {"order": "spins opposed in half of the Mn1–Mn1 pairs at 5.34 Å, 1/4 of the Mn1–Mn2 pairs at 5.34 Å and half of the Mn2–Mn2 pairs at 5.34 Å", "energy_meV_per_magnetic_atom": -0.8}, {"order": "spins opposed in half of the Mn1–Mn1 pairs at 5.34 Å, half of the Mn1–Mn2 pairs at 5.34 Å and half of the Mn2–Mn2 pairs at 5.34 Å", "energy_meV_per_magnetic_atom": -0.6}, {"order": "parallel spins", "energy_meV_per_magnetic_atom": 0}]}, "ground_state": {"method": "r²SCAN+U", "program": "dft", "energy_above_hull_meV_per_atom": 0}, "notes_on_the_results": {"notes": ["By their coarse meshes of k-points, the list's energies can be several meV off.", "Spins are opposed in all of the Mn1–Mn1 pairs at 5.34 Å and in none of the Mn1–Mn2 pairs at 5.34 Å.", "This is the lowest state found from 42 collinear starts. The list's distances and energies, per Mn, are from rougher runs with fewer k-points, on the structure relaxed from parallel spins. With the full k-points, and relaxed only where that promised a gain, this state lies 2.0 meV per Mn below parallel spins. Relaxing this order promised next to no gain, so its structure is the one to which the parallel start relaxed. The list leaves out further states, from −0.4 up.", "The electrons with a U may settle in several states, and this is the lowest that a search found in this cell."]}}